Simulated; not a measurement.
{"formula": "KSrScCl6", "space_group": "P-31c", "property": "Bader charges", "method": {"name": "r²SCAN+rVV10, with Bader's analysis of the density", "program": "our DFT code", "known_error": "In our tests on over 100 crystals, our DFT code's and VASP's mean charges of an element differed by 0.01 e in the median, and by about 0.3 e at most, in perchlorates, where our DFT code's match a calculation with all the electrons."}, "notes": ["A Bader charge is not an oxidation state: in a salt it's usually smaller, and in an alloy it also counts how the atoms share the space.", "Our own script averages the atoms' charges, and gives any maximum of the density on a bond between two like atoms of a non-metal or metalloid to those atoms.", "The remaining notes are on the crystal's structure and ground state.", "The gap of a halide in r²SCAN+rVV10 is typically 25 to 35% too narrow, by our tests."], "structure": {"cell": {"a": 7.104, "c": 12.389}, "sites": [["K", "2b", 0, 0, 0], ["Sr", "2c", "1/3", "2/3", 0.25], ["Sc", "2d", "2/3", "1/3", 0.25], ["Cl", "12i", 0.0408, 0.3864, 0.6334]], "relaxed_in": "r²SCAN+rVV10", "starting_structure": "a calculated one from the Alexandria database"}, "values": {"mean_charges_e": {"K": 0.87, "Sr": 1.64, "Sc": 2.03, "Cl": -0.76}, "mean_basin_volumes_Å3": {"K": 21.6, "Sr": 19.1, "Sc": 9.6, "Cl": 35.7}}, "ground_state": {"method": "r²SCAN+rVV10", "program": "our DFT code", "energy_above_hull_meV_per_atom": 33, "magnetic_order": "none"}, "notes_on_the_results": {"notes": ["The basins leave out 2% of the cell, where the density is under 0.001 electrons per bohr³."]}, "run_times": {"this_property": ["Our DFT code, r²SCAN+rVV10 single point with Bader charges (18 atoms, 75 k-points): 46 s on 4 vCPUs (Intel Xeon)."]}}